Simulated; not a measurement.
{"formula": "Na2Zn3(SeO3)4·2H2O", "space_group": "C2/c", "property": "band gap", "method": {"name": "HSE06, without phonons or spin–orbit coupling, but for the values that name the coupling", "program": "dft", "known_error": "In our tests on crystals other than halides to which it gave 4 to 6 eV, HSE06 missed 14 measured band gaps by 0.4 eV on average, nearly always too narrow, and 28 edges of absorption by as much, either way."}, "notes": ["Coordinates of k are in the reciprocal axes of the conventional cell."], "values": {"band_gap_eV": 5.53, "gap_type": "indirect", "valence_top_at": "Γ", "conduction_bottom_at": "zone-boundary point k = (1, 0, 0)", "least_direct_gap_eV": 5.71, "least_direct_gap_at": "Γ", "band_gap_with_spin_orbit_eV": 5.52}, "structure": {"cell": {"a": 14.534, "b": 6.475, "c": 14.815, "beta": 102.2}, "sites": [["Na", "8f", 0.1165, 0.1516, 0.4764], ["Zn", "4e", 0, 0.1553, 0.25], ["Zn", "8f", 0.0126, 0.342, 0.8806], ["H", "8f", 0.2015, 0.5007, 0.8827], ["H", "8f", 0.2307, 0.2715, 0.3824], ["Se", "8f", 0.1108, 0.3158, 0.0993], ["Se", "8f", 0.1561, 0.1363, 0.7604], ["O", "8f", 0.0085, 0.3436, 0.1438], ["O", "8f", 0.0581, 0.0913, 0.6746], ["O", "8f", 0.0689, 0.1976, -0.0029], ["O", "8f", 0.1141, 0.4329, 0.5735], ["O", "8f", 0.1195, 0.3419, 0.8151], ["O", "8f", 0.1384, 0.074, 0.3228], ["O", "8f", 0.2565, 0.1029, 0.5812]], "relaxed_in": "r²SCAN+rVV10", "starting_structure": "a calculated one from the Materials Project"}, "ground_state": {"method": "r²SCAN+rVV10", "program": "dft", "energy_above_hull_meV_per_atom": 7, "band_gap_eV": 4.41, "magnetic_order": "none"}, "notes_on_the_results": {"notes": ["The gap with spin–orbit coupling is HSE06's, less the 0.01 eV that the coupling takes from the gap in r²SCAN on this structure."]}, "run_times": {"this_property": ["HSE06 single point with band energies (54 atoms, 9 k-points, bands at 6 k-points): 49 s on 16 vCPUs (AMD EPYC).", "r²SCAN single point, 2 runs (54 atoms): 15 s (15 k-points) and 18 s (72 k-points) on 16 vCPUs (AMD EPYC).", "r²SCAN single point with band energies, 3 runs (54 atoms, 15 k-points): from 21 s (bands at 17 k-points) to 29 s (bands at 52 k-points) on 16 vCPUs (AMD EPYC), summing to 73 s.", "r²SCAN+SOC single point with band energies (54 atoms, 15 k-points, with a search for the band edges over many further k-points): 41 s on 16 vCPUs (AMD EPYC).", "Together these used 52 vCPU-minutes.", "Of these, the runs added for a study of the band edges with spin–orbit coupling (methods run: r²SCAN, r²SCAN+SOC) used 39 vCPU-minutes.", "A calculation may also rest on runs that weren't added for it."]}}